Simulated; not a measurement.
{"formula": "Nb2AsP", "space_group": "Imm2", "property": "electric field gradients and quadrupole couplings", "method": {"name": "r²SCAN", "program": "dft", "known_error": "In our tests on 74 crystals, 83 quadrupole couplings of various elements lay typically 10% from the measured ones, and within 25% four times in five, though small ones can be far off."}, "notes": ["The gradients are for atoms at rest. Vzz is the tensor's principal value of largest size. A coupling is the size of eQVzz/h, for the isotope's tabulated quadrupole moment Q (Stone, IAEA, INDC(NDS)-0833, 2021). A site's number counts its element's sites in the structure's order."], "caution": "Some of these results are doubtful; see the notes after them.", "structure": {"cell": {"a": 3.38, "b": 3.417, "c": 11.616}, "sites": [["Nb", "2a", 0, 0, 0], ["Nb", "2b", 0, 0.5, 0.2415], ["As", "2a", 0, 0, 0.4128], ["P", "2b", 0, 0.5, 0.6631]], "relaxed_in": "r²SCAN", "starting_structure": "a calculated one from the Open Quantum Materials Database"}, "values": {"sites": {"Nb1": {"Vzz_1e21_V_per_m2": -1.14, "asymmetry": 0.47, "isotope": "93Nb", "quadrupole_coupling_size_MHz": 8.84, "highest_NQR_line_MHz": 1.45}, "Nb2": {"Vzz_1e21_V_per_m2": -2.33, "asymmetry": 0.49, "isotope": "93Nb", "quadrupole_coupling_size_MHz": 18.1, "highest_NQR_line_MHz": 2.95}, "As": {"Vzz_1e21_V_per_m2": 3.56, "asymmetry": 0.25, "Vzz_axis": "along c", "isotope": "75As", "quadrupole_coupling_size_MHz": 26.8, "highest_NQR_line_MHz": 13.5}, "P": {"Vzz_1e21_V_per_m2": 0.75, "asymmetry": 0.58}}}, "ground_state": {"method": "r²SCAN", "program": "dft", "energy_above_hull_meV_per_atom": 8, "magnetic_order": "none"}, "notes_on_the_results": {"notes": ["By Löwdin's projections, As's p orbital along the axis of Vzz holds 1.17 electrons, and the two across it 1.22 each on average. These counts move charge from anions to cations, so they compare only between sites with like neighbours, and to about 0.03 electron. In our tests an imbalance of under 0.2 electron followed the gradient poorly.", "At Nb1, Nb2 and P, a coarser mesh of k-points may change the gradient by up to a quarter, or by 0.04 × 10²¹ V/m² where it is small."]}, "run_times": {"this_property": ["r²SCAN single point with electric field gradients, 2 runs (4 atoms): 17 s (6,561 k-points) and 44 s (15,552 k-points) on 16 vCPUs (AMD EPYC).", "r²SCAN single point (4 atoms, 3,087 k-points): 22 s on 4 vCPUs (AMD EPYC).", "Together these used 18 vCPU-minutes."]}}